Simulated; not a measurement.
{"material": "amorphous Al₅₆B₂₉Ca₁₅ oxide", "family": "silicate glasses and oxynitrides", "design": {"base": "Al", "second": "B", "second_percent": 29, "third": "Ca", "third_percent": 15, "fourth": null, "fourth_percent": 0, "nitrogen": 0}, "nominal_atomic_percent": {"Al": 23.09, "B": 11.96, "Ca": 6.19, "O": 58.76}, "method": "One cell of this glass, which learned potentials quenched from the melt and DFT then relaxed. One cell's values scatter about the glass's. Springs kept the hot anions from pairing. So fast a quench leaves more disorder than a real glass has, and the composition may really crystallise or unmix. VASP then calculated the cells in r²SCAN+rVV10 at one k-point, without spin. A cell counts as relaxed if no force is over 0.15 eV/Å. A learned potential proposes how the ions follow a strain or a field, and directions in which it slides are pinned. That can leave one cell's modulus a fifth too high. The moduli are Voigt's averages, an upper bound. Neighbours are counted within 1.32 times the cation's usual distance to its three nearest anions, and their means are over the cations. The mean bond length averages each kind of bond's median. The formation energy is from the elements' crystals and molecules, whose runs had their own cutoff and k-meshes, with no correction. The electrons' responses are plain r²SCAN's. The spectrum is of independent electrons on a finer mesh, with the empty bands raised by HSE06's shift. Tauc's line is fitted where α is 30,000 to 200,000 per cm, and no gap is given where it ends well below the cells' lowest transitions. The index is at 633 nm, from ε∞ in a finite field, with that spectrum's dispersion.", "check_against_measurements": {"summary": "Against measurements on dense films and bulk glasses of oxides and oxynitrides, this method's mean error, and its root-mean-square error in a change, were: density 1% low and 5% (45 cases); Young's modulus 18% low and 21% (29 cases); index 1% high and 3% (34 cases); dielectric constant κ 3% low and 37% (76 cases); Tauc gap 13% low and 23% (31 cases, and 1 with no value). Over amorphous materials of all sorts, they were 1% high and 2% for 50 bond lengths, and 1% high and 13% for 53 coordination numbers. No formation energy or thermal conductivity was compared.", "properties": {"density": {"bar": "met", "least_change_taken_as_resolved": "12%"}, "Young's modulus": {"bar": "missed, with an error in a change of 21% (23% among films), against a bar of 11% and 64% for predicting no change", "least_change_taken_as_resolved": "26%"}, "refractive index": {"bar": "missed, with an error in a change of 4.1% among films, against a bar of 3.5% and 19% for predicting no change", "least_change_taken_as_resolved": "7%"}, "dielectric constant κ": {"bar": "missed, with an error in a change of 37% (45% among films), against a bar of 15% and 90% for predicting no change", "least_change_taken_as_resolved": "45%"}, "Tauc gap": {"bar": "missed, with an error in a change of 23%, against a bar of 9% and 39% for predicting no change", "least_change_taken_as_resolved": "26%"}, "mean bond length": {"bar": "missed, with an error in a change of 2.7% among films, against a bar of 2% and 22% for predicting no change", "least_change_taken_as_resolved": "4%"}, "mean coordination number": {"bar": "missed, with an error in a change of 13% (15% among films), against a bar of 10% and 69% for predicting no change", "least_change_taken_as_resolved": "17%"}}}, "atoms_in_the_cell": {"Al": 22, "B": 12, "Ca": 7, "O": 58}, "density_g_per_cm3": 2.688, "youngs_modulus_gpa": 85.163, "mean_coordination": 4.39, "mean_bond_length_angstrom": 1.864, "formation_energy_ev_per_atom": -3.075, "static_dielectric_constant": 8.295, "refractive_index": 1.611, "tauc_gap_ev": 6.194, "bulk_modulus_gpa": 67.331, "shear_modulus_gpa": 33.03, "electronic_dielectric_constant": 2.559, "hse06_gap_between_levels_at_gamma_ev": 5.901, "failures": [], "structure_from_the_learned_potential": {"cubic_cell_side_angstrom": 10.601, "positions_angstrom": {"Al": [[2.196, 10.36, 5.372], [9.975, 7.946, 2.11], [7.436, 1.862, 0.601], [2.287, 7.631, 3.18], [6.736, 5.913, 7.51], [4.49, 8.375, 1.229], [0.836, 2.251, 7.887], [0.293, 6.357, 7.424], [4.442, 0.711, 0.391], [5.127, 6.14, 3.157], [9.537, 0.381, 9.363], [8.684, 10.407, 3.515], [7.518, 9.971, 6.318], [9.019, 5.378, 5.396], [5.753, 9.475, 3.673], [6.505, 1.842, 7.081], [3.193, 4.653, 4.516], [9.819, 1.113, 6.049], [8.798, 2.744, 3.52], [10.409, 2.593, 0.885], [6.339, 4.098, 5.097], [1.879, 2.555, 3.467]], "B": [[8.436, 8.004, 7.928], [2.563, 7.723, 5.969], [3.026, 1.105, 9.14], [3.99, 5.944, 6.624], [3.239, 0.433, 2.949], [7.116, 3.778, 9.24], [0.287, 3.864, 5.386], [4.99, 10.255, 6.397], [0.464, 4.539, 9.493], [9.883, 8.303, 9.99], [4.587, 5.838, 0.291], [8.042, 6.565, 3.26]], "Ca": [[8.719, 5.725, 0.057], [10.375, 8.363, 5.222], [3.455, 3.509, 1.062], [6.631, 9.261, 9.445], [1.317, 10.024, 0.61], [5.535, 1.902, 3.396], [3.891, 3.7, 8.199]], "O": [[5.26, 7.985, 2.859], [10.414, 9.448, 9.531], [8.51, 9.46, 4.988], [2.407, 1.507, 7.993], [3.813, 7.269, 6.242], [4.888, 7.16, 0.033], [10.022, 1.229, 7.915], [3.041, 10.515, 9.775], [9.679, 3.957, 4.474], [7.066, 7.585, 7.695], [6.88, 5.958, 3.433], [6.979, 10.587, 3.122], [1.121, 2.803, 1.977], [3.051, 4.998, 6.318], [0.594, 7.441, 3.213], [7.932, 0.544, 10.116], [1.483, 3.859, 4.6], [0.066, 1.25, 10.451], [0.555, 10.488, 5.855], [10.465, 7.689, 0.453], [3.85, 2.029, 9.821], [8.391, 9.451, 7.763], [4.969, 5.011, 4.561], [4.319, 10.485, 3.512], [8.712, 7.772, 9.445], [2.382, 8.589, 4.847], [9.767, 9.644, 2.396], [0.246, 2.676, 6.208], [6.413, 2.923, 8.438], [2.188, 0.78, 3.851], [0.001, 5.106, 6.2], [1.464, 7.437, 6.694], [4.831, 5.355, 1.58], [3.515, 3.19, 3.392], [7.649, 3.434, 10.427], [0.234, 5.805, 9.047], [5.587, 2.686, 5.88], [3.168, 6.178, 3.516], [9.445, 1.279, 4.22], [3.693, 10.443, 6.252], [7.339, 5.097, 8.913], [5.86, 9.577, 5.502], [1.252, 3.685, 8.783], [10.406, 4.156, 0.031], [9.401, 7.249, 7.127], [5.736, 1.795, 1.109], [8.844, 2.326, 1.778], [7.957, 1.127, 6.38], [5.252, 9.772, 0.541], [5.78, 0.179, 7.438], [8.891, 6.722, 4.341], [3.994, 4.976, 10.034], [3.158, 0.876, 1.681], [2.82, 8.552, 1.79], [8.495, 6.978, 2.031], [5.058, 5.569, 7.355], [7.483, 4.996, 6.153], [7.192, 3.25, 3.825]]}}, "structure_relaxed_by_dft": {"cubic_cell_side_angstrom": 10.607, "positions_angstrom": {"Al": [[2.191, 10.369, 5.379], [9.992, 7.939, 2.116], [7.429, 1.86, 0.61], [2.289, 7.638, 3.191], [6.741, 5.915, 7.514], [4.49, 8.378, 1.233], [0.834, 2.262, 7.875], [0.301, 6.362, 7.428], [4.438, 0.702, 0.381], [5.126, 6.139, 3.163], [9.538, 0.392, 9.365], [8.699, 10.416, 3.518], [7.521, 9.979, 6.322], [9.021, 5.391, 5.4], [5.764, 9.479, 3.671], [6.509, 1.841, 7.091], [3.195, 4.655, 4.515], [9.819, 1.114, 6.054], [8.802, 2.752, 3.521], [10.409, 2.587, 0.895], [6.338, 4.095, 5.106], [1.881, 2.553, 3.467]], "B": [[8.441, 8.013, 7.929], [2.566, 7.737, 5.983], [3.026, 1.097, 9.123], [4.0, 5.956, 6.625], [3.246, 0.427, 2.945], [7.118, 3.785, 9.256], [0.286, 3.877, 5.383], [4.986, 10.259, 6.399], [0.455, 4.535, 9.504], [9.885, 8.316, 9.994], [4.591, 5.833, 0.29], [8.043, 6.563, 3.256]], "Ca": [[8.736, 5.731, 0.044], [10.381, 8.367, 5.229], [3.524, 3.483, 1.061], [6.634, 9.258, 9.448], [1.317, 10.02, 0.599], [5.541, 1.9, 3.404], [3.894, 3.7, 8.196]], "O": [[5.271, 7.985, 2.859], [10.413, 9.463, 9.529], [8.528, 9.481, 4.998], [2.407, 1.519, 7.979], [3.82, 7.284, 6.248], [4.883, 7.16, 0.037], [10.025, 1.239, 7.919], [3.03, 10.514, 9.769], [9.679, 3.975, 4.469], [7.067, 7.591, 7.694], [6.879, 5.954, 3.422], [6.995, 10.59, 3.118], [1.105, 2.797, 1.989], [3.054, 5.01, 6.314], [0.599, 7.428, 3.22], [7.932, 0.553, 10.119], [1.49, 3.861, 4.604], [0.062, 1.245, 10.466], [0.549, 10.5, 5.859], [10.479, 7.707, 0.453], [3.868, 2.016, 9.806], [8.393, 9.463, 7.77], [4.973, 5.012, 4.572], [4.333, 10.484, 3.497], [8.712, 7.776, 9.452], [2.368, 8.597, 4.852], [9.78, 9.637, 2.407], [0.233, 2.689, 6.208], [6.43, 2.923, 8.444], [2.203, 0.782, 3.859], [0.001, 5.123, 6.198], [1.473, 7.448, 6.715], [4.832, 5.35, 1.586], [3.52, 3.189, 3.396], [7.629, 3.441, 10.455], [0.216, 5.802, 9.052], [5.579, 2.685, 5.892], [3.177, 6.19, 3.527], [9.451, 1.287, 4.223], [3.686, 10.434, 6.259], [7.351, 5.103, 8.919], [5.868, 9.596, 5.496], [1.25, 3.686, 8.791], [10.397, 4.146, 0.034], [9.411, 7.255, 7.132], [5.724, 1.797, 1.111], [8.838, 2.319, 1.782], [7.958, 1.133, 6.378], [5.249, 9.772, 0.532], [5.782, 0.18, 7.443], [8.885, 6.74, 4.347], [4.015, 4.958, 10.034], [3.158, 0.874, 1.675], [2.824, 8.561, 1.802], [8.511, 6.972, 2.025], [5.064, 5.573, 7.363], [7.483, 5.0, 6.154], [7.195, 3.246, 3.841]]}}, "run_times": ["melt and quench on the learned potential PET-MAD-S 1.6 (with VASP's single points, to correct its pressure), 6 runs (97 to 102 atoms): 5,589 to 6,429 s each on 4 vCPUs (AMD EPYC).", "r²SCAN+rVV10 relaxation in VASP, 6 runs (97 to 102 atoms): 194 to 760 s each on 16 vCPUs (AMD EPYC, Intel Xeon).", "r²SCAN response to a field in VASP, 4 runs (97 to 102 atoms): 1,021 to 1,545 s each on 16 vCPUs (AMD EPYC).", "r²SCAN+rVV10 force constants in VASP, 4 runs (97 to 102 atoms): 460 to 648 s each on 16 vCPUs (AMD EPYC, Intel Xeon).", "r²SCAN+rVV10 elastic constants in VASP, 6 runs (97 to 102 atoms): 667 to 984 s each on 16 vCPUs (AMD EPYC, Intel Xeon).", "HSE06 levels in VASP, 4 runs (97 to 102 atoms): 151 to 230 s each on 16 vCPUs (AMD EPYC).", "r²SCAN optical spectrum in VASP, 4 runs (97 to 102 atoms): 513 to 798 s each on 16 vCPUs (AMD EPYC, Intel Xeon)."]}